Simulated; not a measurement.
{"material": "P-3m1 PtSe₂(0001) on Pnma SrTa₂O₆(101)", "family": "metals on semiconductors and insulators", "design": {"substrate": "SrTa2O6", "film": "PtSe2", "fit": 1}, "method": "One abrupt interface between two stoichiometric slabs in vacuum, at 0 K, with the film strained to the substrate. Indices are on the axes of each space group's standard setting. Each crystal was relaxed beforehand in r²SCAN+rVV10 in VASP. The learned potential PET-MAD ranked its faces and endings, and with D3 chose the arrangement, and but for magnetic metals and some other magnets set the film's thinning and inner displacements and each slab's far face, which DFT holds as they are. r²SCAN+rVV10 in our DFT code (PAW, 480 eV, dipole correction) relaxed up to 6 Å on each side of the interface, and the same atoms of each slab alone, for up to three pairs of endings. The values are those of the pair with the highest work of separation less the cost of its two cuts, which is the potential's less what the bare slabs gain in DFT. Band edges are those of the unstrained bulk crystals in HSE06, plus any spin–orbit shift from r²SCAN in VASP, lined up by the atoms' potentials in each slab's middle, and followed to the interface along any field there.", "check_against_measurements": {"summary": "The barriers were compared with published measurements on 249 pairs, whatever face was measured and with a pair's two barriers related by its measured gap, and were 0.45 eV off for electrons and 0.53 for holes (root mean square), with the largest misses on wide gaps. Their differences between two substrates under one metal beat predicting none, though for electrons only narrowly without the gaps of over 5 eV, but those between two metals on one substrate didn't: they were 0.44 eV off against 0.38, though 70% of those measured at 0.2 eV or more had the right sign. The works were compared with those of 62 pairs, mostly from liquid drops on ceramics or glass and then raised by 28% (the median by which the solid metals' calculated surface energies exceed their liquids' measured surface tensions), and were 0.76 J/m² too high on average, most of all on nitrides, SiC and diamond, and their differences were worse than predicting none (1.04 against 0.54 J/m²). The dipole is unchecked. Where two metals' barriers were calculated to differ by 0.65 eV or more, the measured difference was typically a third of that, so a ranking of metals is the calculation's, and may not hold in real contacts. The 25 electron barriers that were calculated at 0.6 eV or less, with 1.5 eV or more for holes, were 0.5 eV too low on average. About a fifth of the library was added after this comparison: most of its magnets, ordered alloys and semimetals, every crystal of over 24 atoms, and those with Pr, Nd or a noble gas. Eleven electron barriers with those metals, seven of them Cr's, were then 0.77 eV off, or 0.43 without Cr on BN, which was 2.2 eV too low. Three more were stopped unfinished.", "properties": {"electron barrier": {"bar": "missed, with an error in a change of substrate of 0.63 eV, against a bar of 0.40 and 1.31 for predicting no change", "least_change_taken_as_resolved": "0.65 eV"}, "hole barrier": {"bar": "missed, with an error in a change of substrate of 0.80 eV, against a bar of 0.40 and 1.71 for predicting no change", "least_change_taken_as_resolved": "0.8 eV"}}, "failed": {"a barrier's change between two metals on one substrate": "an error of 0.44 eV, against a bar of 0.40 and 0.38 for predicting no change", "work of separation": "an error in a change of 1.04 J/m², against a bar of 0.45 and 0.54 for predicting no change"}}, "known_limit": "Against measurements of liquid metals on crystals with a gap, this method's works of separation did worse than predicting no change. They are those of ideal, clean faces, and can be many times the measured ones, above all on diamond, SiC and nitrides.", "warnings": ["Only those faces of SrTa₂O₆ that have small cells were tried, so it may have one of lower energy.", "Nothing tests how far the two crystals would react in time, or whether this interface could be grown. Other faces, endings or oxygen contents can give very different values."], "caution": "Some of these results are doubtful; see the notes after them.", "substrate": {"formula": "SrTa2O6", "space_group": "Pnma", "lattice_lengths_A": [11.004, 7.622, 5.608], "face": "(101)", "cells_in_the_ending": 1, "outer_planes_before_relaxing": "Sr, SrO₂ at 0.4 Å, O₃ at 1.2 Å, Ta₂O₅ at 1.6 Å (the cut goes through a plane of Sr₂, and leaves it partly filled, with Sr)", "on_the_relaxed_bare_face": "each element's outermost atom lies at a depth of 0.0 Å for Sr, 0.0 Å for O and 1.3 Å for Ta", "hse06_gap_eV": 4.8, "r2scan_rvv10_gap_without_spin_orbit_coupling_eV": 3.81, "spin_orbit_coupling_included": true, "bare_ionisation_energy_eV": 6.3, "bare_electron_affinity_eV": 1.49}, "film": {"formula": "PtSe2", "space_group": "P-3m1", "lattice_lengths_A": [3.73, 3.73, 5.346], "face": "(0001)", "cells_in_the_ending": 1, "outer_planes_before_relaxing": "Se, Pt at 1.3 Å, Se at 2.6 Å", "on_the_relaxed_bare_face": "each element's outermost atom lies at a depth of 0.0 Å for Se and 1.3 Å for Pt", "note": "The lattice lengths are the unstrained crystal's, and the bare levels the strained film's.", "bare_work_function_eV": 4.92}, "fit": "8 cells of PtSe₂(0001) on 1 of SrTa₂O₆(101), with [11-20] along [010], in 94.1 Å² and 216 atoms; the film is strained by +2.2% and −4.4% in the plane and +2.2% along its normal", "values": {"electron_barrier_eV": 2.86, "hole_barrier_eV": 1.94, "work_of_separation_J_per_m2": 0.38, "shortest_distance_across_A": 2.94, "interface_dipole_eV": 0.57}, "standard_errors": {"electron_barrier_eV": 0.17, "hole_barrier_eV": 0.17, "interface_dipole_eV": 0.17}, "definitions": {"electron_barrier_eV": "The substrate's conduction edge less the Fermi level.", "hole_barrier_eV": "The Fermi level less the substrate's valence edge.", "work_of_separation_J_per_m2": "The energy to part the interface into two relaxed slabs, with the film still strained.", "shortest_distance_across_A": "The shortest distance between an atom of the substrate and one of the film.", "interface_dipole_eV": "How far joining raises the film's levels against the substrate's, from where a common vacuum level puts them.", "standard_errors": "Rough allowances for tied endings, a field in a slab, charge in r²SCAN's bands or a semimetal's gap on the k-mesh. They aren't statistical, and leave out the method's own error."}, "search": ["the learned potential PET-MAD, with D3's dispersion, relaxed 48 placings of 3 pairs of endings, and has a work of separation of 0.48 J/m² for this one", "SrTa₂O₆ ends, before relaxing and in one cell of its face, in Sr, SrO₂ at 0.4 Å, O₃ at 1.2 Å, Ta₂O₅ at 1.6 Å (the cut goes through a plane of Sr₂, and leaves it partly filled, with Sr)", "PtSe₂ ends, before relaxing and in one cell of its face, in Se, Pt at 1.3 Å, Se at 2.6 Å"], "other_endings": ["in the same DFT with SrTa₂O₆ ending in another arrangement of the same planes, which ranks 0.04 J/m² behind: electron barrier 3.07 eV, hole barrier 1.74 eV, dipole +0.50 eV and work of separation 0.36 J/m², with a bare ionisation energy of 6.16 eV for SrTa₂O₆ and Se–O nearest across (its joined cell's furthest atom, of O, moved 0.64 Å)", "in the same DFT with SrTa₂O₆ ending in O, Sr at 0.4 Å, SrO at 0.7 Å, O₃ at 1.6 Å (the cut goes through a plane of SrO₂, and leaves it partly filled, with O), which ranks 0.12 J/m² behind: electron barrier 2.36 eV, hole barrier 2.44 eV, dipole +0.45 eV and work of separation 0.36 J/m², with a bare ionisation energy of 6.91 eV for SrTa₂O₆ and Se–O nearest across (its joined cell's furthest atom, of O, moved 0.95 Å)"], "bonding": "shortest distance across 2.94 Å (Se–O, the film's atom first); contacts within 1.17 times their covalent radii and 0.7 Å of both atoms' shortest: Se–Sr 6.4 per nm² at 3.28–3.47 Å, Pt–Sr 1.1 per nm² at 3.86 Å", "structure": {"cell_A": [[7.622, 0.0, 0.0], [0.0, 12.351, 0.0], [0.0, 0.0, 50.4]], "symbols": "Sr O O Sr O O O O O Ta Ta O O O O Ta Ta O O Ta Ta O O O O Ta Ta O O O O O Sr O O Sr Sr O O Sr O O O O O Ta Ta O O O O Ta Ta O O Ta Ta O O O O Ta Ta O O O O O Sr O O Sr Sr O O Sr O O O O O Ta Ta O O O O Ta Ta O O Ta Ta O O O O Ta Ta O O O O O Sr O O Sr Sr O O Sr O O O O O Ta Ta O O O O Ta Ta O O Ta Ta O O O O Ta Ta O O O O O Sr O O Sr Se Pt Se Se Pt Se Se Pt Se Se Pt Se Se Pt Se Se Pt Se Se Pt Se Se Pt Se Se Pt Se Se Pt Se Se Pt Se Se Pt Se Se Pt Se Se Pt Se Se Pt Se Se Pt Se Se Pt Se Se Pt Se Se Pt Se Se Pt Se Se Pt Se Se Pt Se Se Pt Se Se Pt Se", "substrate_atoms": 144, "positions_from_the_learned_potential_A": [[5.71, 1.72, 7.61], [4.14, 5.91, 7.65], [7.29, 5.91, 7.65], [5.72, 7.7, 7.83], [5.72, 10.53, 8.12], [7.39, 3.08, 8.53], [4.03, 3.08, 8.53], [0.14, 8.82, 8.81], [3.68, 8.82, 8.81], [7.57, 10.83, 8.91], [3.86, 10.83, 8.91], [1.91, 4.87, 9.18], [4.11, 0.34, 8.8], [7.32, 0.34, 8.8], [1.91, 10.95, 8.67], [7.6, 4.92, 9.11], [3.84, 4.92, 9.1], [1.91, 1.58, 9.8], [5.72, 5.03, 9.81], [0.08, 1.94, 10.25], [3.73, 1.94, 10.25], [5.72, 8.24, 10.42], [3.51, 6.44, 10.57], [0.3, 6.44, 10.57], [5.72, 1.86, 10.4], [0.05, 8.25, 10.68], [3.77, 8.24, 10.68], [7.38, 10.58, 10.71], [4.05, 10.58, 10.71], [0.23, 3.62, 11.05], [3.58, 3.62, 11.05], [1.91, 8.81, 11.03], [1.91, 11.27, 11.92], [3.48, 0.93, 11.89], [0.33, 0.93, 11.89], [1.91, 5.11, 12.17], [5.72, 4.2, 12.21], [4.15, 8.5, 12.62], [7.28, 8.5, 12.62], [5.72, 10.61, 12.67], [5.72, 0.72, 13.39], [7.36, 5.67, 13.53], [4.08, 5.67, 13.53], [0.26, 11.37, 13.77], [3.55, 11.37, 13.77], [7.59, 1.11, 13.84], [3.84, 1.11, 13.84], [1.91, 7.34, 13.84], [4.19, 2.98, 14.0], [7.24, 2.98, 14.0], [1.91, 1.33, 14.17], [7.59, 7.48, 14.22], [3.84, 7.48, 14.22], [1.91, 4.35, 14.69], [5.72, 7.62, 14.8], [0.03, 4.49, 15.26], [3.78, 4.49, 15.26], [5.72, 10.64, 15.31], [3.43, 8.99, 15.48], [0.38, 8.99, 15.48], [5.72, 4.63, 15.64], [0.03, 10.86, 15.64], [3.78, 10.86, 15.64], [7.36, 0.6, 15.71], [4.08, 0.6, 15.71], [0.26, 6.3, 15.95], [3.55, 6.3, 15.95], [1.91, 11.25, 16.09], [1.91, 1.37, 16.85], [3.43, 3.52, 16.87], [0.38, 3.52, 16.87], [1.91, 7.74, 17.23], [5.72, 6.77, 17.25], [4.19, 10.99, 17.61], [7.24, 10.99, 17.61], [5.72, 0.79, 17.63], [5.72, 3.27, 18.39], [7.36, 8.21, 18.53], [4.08, 8.21, 18.53], [0.26, 1.56, 18.77], [3.55, 1.56, 18.77], [7.59, 3.66, 18.84], [3.84, 3.66, 18.84], [1.91, 9.89, 18.84], [4.19, 5.53, 19.0], [7.24, 5.53, 19.0], [1.91, 3.88, 19.17], [7.59, 10.02, 19.22], [3.84, 10.02, 19.22], [1.91, 6.9, 19.68], [5.72, 10.16, 19.79], [0.03, 7.04, 20.26], [3.78, 7.04, 20.26], [5.72, 0.83, 20.31], [3.43, 11.54, 20.48], [0.38, 11.54, 20.48], [5.72, 7.17, 20.64], [0.03, 1.06, 20.64], [3.78, 1.06, 20.64], [7.36, 3.15, 20.71], [4.08, 3.15, 20.71], [0.26, 8.85, 20.95], [3.55, 8.85, 20.95], [1.91, 1.44, 21.09], [1.9, 3.9, 21.83], [3.47, 6.01, 21.85], [0.34, 6.01, 21.85], [1.9, 10.32, 22.28], [5.72, 9.4, 22.32], [4.14, 1.23, 22.58], [7.29, 1.23, 22.58], [5.72, 3.23, 22.57], [5.72, 5.72, 23.43], [7.39, 10.88, 23.43], [4.05, 10.88, 23.43], [0.23, 3.95, 23.77], [3.58, 3.95, 23.77], [7.57, 6.27, 23.81], [3.86, 6.27, 23.8], [1.91, 0.28, 24.01], [4.12, 8.08, 23.91], [7.32, 8.08, 23.91], [1.91, 6.28, 24.05], [7.55, 0.22, 24.23], [3.88, 0.22, 24.23], [1.9, 9.47, 24.68], [5.72, 0.57, 24.67], [0.03, 9.6, 25.37], [3.79, 9.6, 25.37], [5.72, 3.56, 25.8], [3.5, 1.83, 25.62], [0.31, 1.83, 25.61], [5.72, 9.65, 25.31], [0.05, 3.69, 25.57], [3.76, 3.69, 25.57], [7.48, 5.71, 25.66], [3.96, 5.71, 25.66], [0.24, 11.44, 25.92], [3.57, 11.44, 25.93], [1.91, 4.01, 26.3], [1.9, 6.78, 26.71], [3.51, 8.6, 26.83], [0.3, 8.6, 26.84], [1.91, 0.49, 26.94], [7.62, 7.4, 42.79], [5.72, 6.42, 41.45], [5.72, 8.53, 40.14], [7.62, 7.6, 37.4], [5.71, 6.61, 36.06], [5.71, 8.71, 34.73], [7.6, 7.78, 31.96], [5.71, 6.83, 30.62], [5.71, 8.96, 29.31], [5.72, 10.49, 42.79], [3.81, 9.51, 41.45], [3.81, 11.61, 40.14], [5.71, 10.69, 37.4], [3.81, 9.7, 36.06], [3.81, 11.8, 34.73], [5.71, 10.9, 32.02], [3.81, 9.89, 30.7], [3.82, 12.0, 29.4], [3.81, 7.4, 42.79], [1.9, 6.42, 41.45], [1.9, 8.53, 40.14], [3.81, 7.6, 37.4], [1.9, 6.61, 36.06], [1.9, 8.71, 34.73], [3.82, 7.78, 31.96], [1.9, 6.82, 30.66], [1.9, 8.96, 29.37], [1.9, 10.49, 42.79], [7.62, 9.51, 41.45], [7.62, 11.61, 40.14], [1.9, 10.69, 37.4], [7.62, 9.7, 36.06], [7.62, 11.8, 34.73], [1.9, 10.87, 32.04], [7.61, 9.89, 30.7], [7.61, 12.0, 29.4], [7.62, 1.23, 42.79], [5.72, 0.24, 41.45], [5.72, 2.35, 40.14], [7.62, 1.42, 37.4], [5.71, 0.44, 36.06], [5.71, 2.54, 34.73], [7.61, 1.65, 32.01], [5.71, 0.66, 30.7], [5.71, 2.74, 29.31], [5.72, 4.32, 42.79], [3.81, 3.33, 41.45], [3.81, 5.44, 40.14], [5.71, 4.51, 37.4], [3.81, 3.52, 36.06], [3.81, 5.62, 34.73], [5.71, 4.72, 31.95], [3.81, 3.73, 30.65], [3.81, 5.83, 29.31], [3.81, 1.23, 42.79], [1.9, 0.24, 41.45], [1.9, 2.35, 40.14], [3.81, 1.42, 37.4], [1.9, 0.44, 36.06], [1.9, 2.54, 34.73], [3.82, 1.65, 32.01], [1.9, 0.63, 30.73], [1.9, 2.72, 29.36], [1.9, 4.32, 42.79], [7.62, 3.33, 41.45], [7.62, 5.44, 40.14], [1.9, 4.51, 37.4], [7.62, 3.52, 36.06], [7.62, 5.62, 34.73], [1.9, 4.7, 31.98], [7.61, 3.73, 30.65], [7.62, 5.83, 29.31]], "relaxed_positions_A": [[5.71, 1.72, 7.61], [4.14, 5.91, 7.65], [7.29, 5.91, 7.65], [5.72, 7.7, 7.83], [5.72, 10.53, 8.12], [7.39, 3.08, 8.53], [4.03, 3.08, 8.53], [0.14, 8.82, 8.81], [3.68, 8.82, 8.81], [7.57, 10.83, 8.91], [3.86, 10.83, 8.91], [1.91, 4.87, 9.18], [4.11, 0.34, 8.8], [7.32, 0.34, 8.8], [1.91, 10.95, 8.67], [7.6, 4.92, 9.11], [3.84, 4.92, 9.1], [1.91, 1.58, 9.8], [5.72, 5.03, 9.81], [0.08, 1.94, 10.25], [3.73, 1.94, 10.25], [5.72, 8.24, 10.42], [3.51, 6.44, 10.57], [0.3, 6.44, 10.57], [5.72, 1.86, 10.4], [0.05, 8.25, 10.68], [3.77, 8.24, 10.68], [7.38, 10.58, 10.71], [4.05, 10.58, 10.71], [0.23, 3.62, 11.05], [3.58, 3.62, 11.05], [1.91, 8.81, 11.03], [1.91, 11.27, 11.92], [3.48, 0.93, 11.89], [0.33, 0.93, 11.89], [1.91, 5.11, 12.17], [5.72, 4.2, 12.21], [4.15, 8.5, 12.62], [7.28, 8.5, 12.62], [5.72, 10.61, 12.67], [5.72, 0.72, 13.39], [7.36, 5.67, 13.53], [4.08, 5.67, 13.53], [0.26, 11.37, 13.77], [3.55, 11.37, 13.77], [7.59, 1.11, 13.84], [3.84, 1.11, 13.84], [1.91, 7.34, 13.84], [4.19, 2.98, 14.0], [7.24, 2.98, 14.0], [1.91, 1.33, 14.17], [7.59, 7.48, 14.22], [3.84, 7.48, 14.22], [1.91, 4.35, 14.69], [5.72, 7.62, 14.8], [0.03, 4.49, 15.26], [3.78, 4.49, 15.26], [5.72, 10.64, 15.31], [3.43, 8.99, 15.48], [0.38, 8.99, 15.48], [5.72, 4.63, 15.64], [0.03, 10.86, 15.64], [3.78, 10.86, 15.64], [7.36, 0.6, 15.71], [4.08, 0.6, 15.71], [0.26, 6.3, 15.95], [3.55, 6.3, 15.95], [1.91, 11.25, 16.09], [1.91, 1.37, 16.85], [3.43, 3.52, 16.87], [0.38, 3.52, 16.87], [1.91, 7.74, 17.23], [5.72, 6.77, 17.25], [4.19, 10.99, 17.61], [7.24, 10.99, 17.61], [5.72, 0.79, 17.63], [5.72, 3.27, 18.39], [7.36, 8.21, 18.53], [4.08, 8.21, 18.53], [0.26, 1.56, 18.77], [3.55, 1.56, 18.77], [7.59, 3.66, 18.84], [3.84, 3.66, 18.84], [1.91, 9.89, 18.84], [4.19, 5.53, 19.0], [7.24, 5.53, 19.0], [1.91, 3.88, 19.17], [7.59, 10.02, 19.22], [3.84, 10.02, 19.22], [1.91, 6.9, 19.68], [5.72, 10.16, 19.79], [0.03, 7.04, 20.26], [3.78, 7.04, 20.26], [5.72, 0.83, 20.31], [3.43, 11.54, 20.48], [0.38, 11.54, 20.48], [5.72, 7.17, 20.64], [0.03, 1.06, 20.64], [3.78, 1.06, 20.64], [7.36, 3.15, 20.71], [4.08, 3.15, 20.71], [0.26, 8.85, 20.95], [3.55, 8.85, 20.95], [1.91, 1.44, 21.09], [1.91, 3.9, 21.82], [3.46, 6.02, 21.86], [0.35, 6.02, 21.86], [1.91, 10.28, 22.29], [5.72, 9.41, 22.3], [4.16, 1.23, 22.59], [7.28, 1.23, 22.59], [5.72, 3.28, 22.53], [5.72, 5.75, 23.42], [7.39, 10.86, 23.47], [4.04, 10.86, 23.47], [0.22, 3.98, 23.76], [3.59, 3.98, 23.76], [7.57, 6.29, 23.8], [3.86, 6.29, 23.8], [1.91, 0.26, 24.03], [4.13, 8.1, 23.93], [7.31, 8.1, 23.93], [1.91, 6.33, 24.06], [7.55, 0.23, 24.23], [3.89, 0.23, 24.23], [1.91, 9.44, 24.72], [5.72, 0.53, 24.71], [0.02, 9.61, 25.39], [3.79, 9.61, 25.39], [5.72, 3.57, 25.82], [3.5, 1.84, 25.58], [0.31, 1.84, 25.58], [5.72, 9.67, 25.38], [0.05, 3.71, 25.57], [3.76, 3.71, 25.57], [7.47, 5.71, 25.66], [3.96, 5.71, 25.66], [0.25, 11.44, 25.95], [3.56, 11.44, 25.95], [1.91, 4.01, 26.31], [1.91, 6.78, 26.64], [3.52, 8.61, 26.88], [0.29, 8.61, 26.88], [1.91, 0.52, 26.88], [7.62, 7.41, 42.88], [5.72, 6.43, 41.54], [5.72, 8.53, 40.23], [7.62, 7.61, 37.49], [5.71, 6.62, 36.16], [5.71, 8.72, 34.82], [7.61, 7.79, 31.92], [5.71, 6.84, 30.58], [5.71, 8.97, 29.28], [5.72, 10.5, 42.88], [3.81, 9.51, 41.54], [3.81, 11.62, 40.23], [5.71, 10.69, 37.49], [3.81, 9.71, 36.16], [3.81, 11.81, 34.82], [5.71, 10.9, 32.02], [3.81, 9.91, 30.67], [3.82, 12.03, 29.39], [3.81, 7.41, 42.88], [1.9, 6.43, 41.54], [1.91, 8.53, 40.23], [3.81, 7.61, 37.49], [1.9, 6.62, 36.16], [1.9, 8.72, 34.82], [3.81, 7.79, 31.92], [1.9, 6.84, 30.59], [1.9, 9.0, 29.31], [1.91, 10.5, 42.88], [7.62, 9.51, 41.54], [7.62, 11.62, 40.23], [1.9, 10.69, 37.49], [7.62, 9.71, 36.16], [7.62, 11.81, 34.82], [1.9, 10.88, 32.03], [7.61, 9.91, 30.67], [7.61, 12.03, 29.39], [7.62, 1.23, 42.88], [5.72, 0.25, 41.54], [5.72, 2.36, 40.23], [7.62, 1.43, 37.49], [5.71, 0.44, 36.16], [5.71, 2.54, 34.82], [7.61, 1.66, 32.02], [5.71, 0.67, 30.71], [5.71, 2.74, 29.32], [5.72, 4.32, 42.88], [3.81, 3.34, 41.54], [3.81, 5.45, 40.23], [5.71, 4.52, 37.49], [3.81, 3.53, 36.16], [3.81, 5.63, 34.82], [5.71, 4.74, 31.94], [3.81, 3.75, 30.65], [3.82, 5.83, 29.27], [3.81, 1.23, 42.88], [1.9, 0.25, 41.54], [1.91, 2.36, 40.23], [3.81, 1.43, 37.49], [1.9, 0.44, 36.16], [1.9, 2.54, 34.82], [3.82, 1.66, 32.02], [1.9, 0.65, 30.73], [1.9, 2.73, 29.36], [1.91, 4.32, 42.88], [7.62, 3.34, 41.54], [7.62, 5.45, 40.23], [1.9, 4.52, 37.49], [7.62, 3.53, 36.16], [7.62, 5.63, 34.82], [1.9, 4.75, 31.95], [7.61, 3.75, 30.65], [7.61, 5.83, 29.27]], "largest_force_eV_per_A": 0.06}, "notes_on_the_results": {"warnings": ["SrTa₂O₆'s bare levels, and so the dipole, are those of its partly filled plane, and may be far from a real surface's. So may the line-up, where the crystals hardly bond.", "PtSe₂ has few states at its Fermi level, which its faces, strain or doping can therefore move, and it's calculated without spin–orbit coupling. On this k-mesh its slab shows a gap of 0.35 eV, within which that level is unsure, and the standard errors allow half of it.", "The calculated cell of PtSe₂ differs in shape from its measured one by over 5%, so the fit and the strains may not be the real crystal's."]}, "run_times": ["structure search with the learned potential PET-MAD and D3 (216 atoms): 613 s on 16 vCPUs (AMD EPYC).", "r²SCAN+rVV10 potentials and edges of a bulk crystal in our DFT code (36 atoms): 10 s on 16 vCPUs (AMD EPYC).", "HSE06 band edges of a bulk crystal in our DFT code (36 atoms): 20 s on 60 vCPUs (AMD EPYC).", "r²SCAN+rVV10 relaxation of a slab in our DFT code, 7 runs (72 to 216 atoms): 33 to 1,598 s each on 16 vCPUs (AMD EPYC, Intel Xeon).", "r²SCAN+rVV10 single point of a slab in our DFT code, 6 runs (144 to 216 atoms): 205 to 1,619 s each on 60 vCPUs (AMD EPYC, Intel Xeon).", "r²SCAN+rVV10 single point of a slab in our DFT code (72 atoms): 146 s on 16 vCPUs (AMD EPYC)."]}